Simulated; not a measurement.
{"formula": "Ti12PdAl3", "space_group": "P4/mmm", "property": "magnetic ground state among collinear orders", "method": {"name": "r²SCAN", "program": "dft", "known_error": "On metals with no moment on V to Ni or in an f shell in our tests, it told rightly whether a magnet has a net moment or is an antiferromagnet in 4 of 7, gave moments to 7 of 18 that have no magnetic order, and made weak magnets' moments several times too large. Its competing phases and elements may have used any of our builds. Put on one zero, their energies agreed within 0.13 meV per atom in nine of ten, but about one magnetic run in fifty ended in another state."}, "notes": ["The moments are spins alone, and a site's is that within a sphere whose radius is about 0.4 of its atom's shortest bond.", "A label such as Ti4 counts that element's sites, in the structure's order."], "caution": "Some of these results are doubtful; see the notes after them.", "values": {"magnetic_order": "antiferromagnetic", "kind_of_order_is_decided_in_this_method": false, "net_moment_μB_per_formula_unit": 0.0, "list_of_orders": [{"order": "spins opposed in all of the Ti4–Ti4 pairs at 2.84 Å and all of the Ti5–Ti5 pairs at 4.05 Å", "energy_meV_per_magnetic_atom": -2.2}, {"order": "the ground state's order (spins opposed in all of the Ti4–Ti4 pairs at 2.84 Å and none of the Ti5–Ti5 pairs at 4.05 Å)", "energy_meV_per_magnetic_atom": -2.1}, {"order": "spins opposed in none of the Ti4–Ti4 pairs at 2.84 Å and all of the Ti5–Ti5 pairs at 4.05 Å (0.2 μB on Ti)", "energy_meV_per_magnetic_atom": -0.9}, {"order": "no moments", "energy_meV_per_magnetic_atom": 0}]}, "structure": {"cell": {"a": 4.027, "c": 16.27}, "sites": [["Ti", "1a", 0, 0, 0], ["Ti", "1b", 0, 0, 0.5], ["Ti", "2g", 0, 0, 0.2483], ["Ti", "4i", 0, 0.5, 0.1262], ["Ti", "4i", 0, 0.5, 0.3755], ["Pd", "1c", 0.5, 0.5, 0], ["Al", "1d", 0.5, 0.5, 0.5], ["Al", "2h", 0.5, 0.5, 0.2492]], "relaxed_in": "r²SCAN", "starting_structure": "a calculated one from the Alexandria database"}, "ground_state": {"method": "r²SCAN", "program": "dft", "energy_above_hull_meV_per_atom": 52}, "notes_on_the_results": {"notes": ["By their coarse meshes of k-points, the list's energies can be several meV off.", "With no atom moved, an order that alternates from cell to cell lies 6 meV per magnetic atom lower than the order that the search found.", "The magnetic order is undecided, since the lowest states are too close to rank with confidence. The values are for one of them. Spins are opposed in all of the Ti4–Ti4 pairs at 2.85 Å and in all of the Ti5–Ti5 pairs at 2.85 Å. The spins form (101) layers 1.0 Å apart, two up and two down. DFT often gives a metal weak moments that the real one lacks, so this one's may not be real.", "This is the lowest state found from 14 collinear starts. The list's distances and energies, per magnetic atom, are from rougher runs with fewer k-points, on the structure relaxed from parallel spins. With the two compared states relaxed and with the full k-points, this state lies 2.8 meV per magnetic atom below the state without moments. The order that is lowest in the list ends 0.6 meV per magnetic atom above this one. The atoms that count as magnetic here are 2/3 of the Ti."]}}